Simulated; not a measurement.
{"formula": "SrAgSn4", "space_group": "P2_1/m", "property": "plasma frequency and Fermi velocity", "method": {"name": "r²SCAN", "program": "The DFT code and BoltzTraP2 26.3.1", "known_error": "In our tests on 28 metals, its plasma frequencies missed the measured ones by 13% in the median and were mostly too high, most of all in the magnets Fe and FeSn, at 1.7 and 2.6 times the measured."}, "notes": ["BoltzTraP2 interpolated the bands from 3728 irreducible k-points. The sums over the Fermi surface are at 300 K, without spin–orbit coupling. The plasma frequency is Drude's, unscreened. All electrons are taken to have one mean free path λ, which isn't calculated. Correlations that make electrons heavier are left out.", "The remaining notes are on the crystal's structure and ground state.", "r²SCAN puts grey tin, the reference for Sn, about 0.1 eV per atom too far below white tin, the metal (against the real difference in Mehl et al., arXiv:2010.07168). So a metal's formation energy can be about 0.1 eV too high for each Sn atom, as our fit to measured intermetallics also finds, with a wide scatter. That changes its energy above the hull only where elemental Sn is a competing phase."], "structure": {"cell": {"a": 4.784, "b": 7.285, "c": 9.698, "beta": 103.57}, "sites": [["Sr", "2e", 0.3837, 0.25, 0.7634], ["Ag", "2e", 0.7087, 0.25, 0.4325], ["Sn", "2a", 0, 0, 0], ["Sn", "2e", 0.5628, 0.25, 0.1295], ["Sn", "4f", 0.1769, 0.0442, 0.3634]], "relaxed_in": "r²SCAN", "starting_structure": "a calculated one from the Alexandria database"}, "values": {"plasma_frequency_eV": 4.69, "rms_fermi_velocity_1e5_m_per_s": 7.72, "resistivity_times_mean_free_path_1e-16_ohm_m2": 18.2, "lowest_plasma_frequency_eV": 4.61, "highest_plasma_frequency_eV": 4.86, "resistivity_times_mean_free_path_along_best_axis_1e-16_ohm_m2": 17.6, "resistivity_times_mean_free_path_along_worst_axis_1e-16_ohm_m2": 19.4}, "ground_state": {"method": "r²SCAN", "program": "dft", "energy_above_hull_meV_per_atom": 117, "magnetic_order": "none"}, "notes_on_the_results": {"notes": ["The plasma frequency is 4.86 eV at 7° from a and 4.61 across that direction, with a root mean square of 4.69. On their own k-mesh, these sums have 0.39 states per eV and atom at the Fermi level.", "The resistivity times λ is 17.6 × 10⁻¹⁶ Ω m² along b, 17.7 at 7° from a and 19.4 at 7° from the normal to the ab plane, with a harmonic mean of 18.2."]}, "run_times": {"this_property": ["r²SCAN single point with band energies, 11 runs (12 atoms, 144 k-points): from 11 s (bands at 78 k-points) to 2.0 min (bands at 1,337 k-points) on 16 vCPUs, summing to 9.4 min.", "BoltzTraP2, band interpolation and Boltzmann transport, 4 runs (12 atoms, 7 bands): from 5 s (194 irreducible k-points) to 21 s (1,337 irreducible k-points) on 4 vCPUs (Intel Xeon), summing to 38 s.", "BoltzTraP2, band interpolation and Boltzmann transport (12 atoms, 7 bands, 3,728 irreducible k-points): 32 s on 32 vCPUs (AMD EPYC).", "Together these used 2.8 vCPU-hours."]}}